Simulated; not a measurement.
{"formula": "Fe5Co3", "space_group": "P4/mmm", "property": "magnetocrystalline anisotropy and orbital moments", "method": {"name": "r²SCAN with spin–orbit coupling, in the projected form, by second variation, summed by tetrahedra", "program": "dft", "known_error": "On 20 ferromagnetic metals in our tests, given their measured structures and orders, it had the measured easy direction for 16 and the anisotropy constant within a factor of two for 10, but another order can reverse its sign. r²SCAN has no unique form for spins that can tilt. On 60 random magnets with small cells, in the DFT code but with smearing, older PAW data and coarser k-meshes, the spin–orbit part in its multicollinear form, which we trust less, differed from the projected form's by a median of 21%, and had the other sign for 6. In the projected form, second variation came within 10% of self-consistent runs for 56 of the 58 of those that had both."}, "notes": ["The anisotropy is for 0 K, and includes the dipolar energy. We haven't tested the orbital moments against measurements.", "An element's sites are numbered as they come in the structure.", "The remaining notes are on the crystal's structure and ground state.", "r²SCAN puts the magnetic metals Cr, Fe and Co too low in energy beside many of their compounds, so one that has been made can seem unstable, most of all where that element is among its competing phases.", "r²SCAN can give a metal moments that are too large, or that the real one lacks, and can choose the wrong order."], "structure": {"cell": {"a": 2.83, "c": 11.454}, "sites": [["Fe", "1a", 0, 0, 0], ["Fe", "2g", 0, 0, 0.2472], ["Fe", "2h", 0.5, 0.5, 0.3772], ["Co", "1b", 0, 0, 0.5], ["Co", "2h", 0.5, 0.5, 0.1237]], "relaxed_in": "r²SCAN", "starting_structure": "a calculated one from the Alexandria database"}, "values": {"anisotropy_constant_MJ_per_m3": -0.077, "anisotropy_energy_meV_per_magnetic_atom": -0.0055, "easy_plane_at_right_angles_to": "c", "direction_is_clear_of_the_k_point_error": true, "field_that_turns_it_out_of_the_plane_T": 0.077, "spin_magnetisation_T": 2.51, "orbital_moments_μB": {"spins along c": {"Fe1": 0.054, "Fe2": 0.052, "Fe3": 0.053, "Co1": 0.066, "Co2": 0.067}, "spins along a": {"Fe1": 0.053, "Fe2": 0.051, "Fe3": 0.053, "Co1": 0.068, "Co2": 0.068}}}, "ground_state": {"method": "r²SCAN", "program": "dft", "energy_above_hull_meV_per_atom": 2, "magnetic_order": "ferromagnetic"}, "notes_on_the_results": {"notes": ["Spin–orbit coupling is added to the collinear state by second variation. In r²SCAN the spin moments within atomic spheres are Fe1 3.07, Fe2 2.97, Fe3 2.95, Co1 1.96, Co2 1.95 μB. The magnetic atoms are taken to be those of Fe1, Fe2, Fe3, Co1 and Co2.", "The spins lie in the plane at right angles to c. Along c they cost 0.0055 meV per magnetic atom more, so K = −0.077 MJ/m³, to within about 0.024 from the k-points and how they are summed.", "In meV per magnetic atom, the energy along a less that along c is made of −0.0039 from spin–orbit coupling in second variation with smearing, −0.0009 from removing the smearing and −0.0007 from the dipolar fields between the atoms (without a sample's shape). Half the change in each element's spin–orbit energy is Fe +0.0057, Co −0.0090. That splits what two elements cause together equally between them, and would add up to the first part if second order were exact.", "Orbital moments are means over a site's atoms, projected on orthogonalised (Löwdin) atomic orbitals, in second variation, and positive where parallel to the atom's spin.", "As a magnet it has no easy axis, and so no magnetic hardness.", "The dipolar part is summed over the spin density of the run without spin–orbit coupling. It leaves out each atom's field on itself, taking an atom to be all the points that lie nearest to it.", "In its projected form, r²SCAN sees the spin density only along the direction that is being tested, so a tilt of the spins away from that direction has no exchange field.", "The finest k-mesh has 3,200 points. The directions' energies are summed on it by tetrahedra, which have no smearing but converge more slowly with the k-mesh. The density, the spin and orbital moments and the elements' shares have a Gaussian smearing of 0.1 eV. The PAW data and the cutoff, of 561 eV, are the defaults of the DFT code."]}, "run_times": {"this_property": ["r²SCAN single point (8 atoms, 400 k-points, spin-polarised): 40 s on 4 vCPUs (Intel Xeon).", "NumPy and SciPy, dipolar sum over the spin density: 6 s on 4 vCPUs (Intel Xeon).", "r²SCAN single point with force-theorem magnetic anisotropy, continued from the converged state (8 atoms, 400 k-points, 3,200-point k-mesh for the non-self-consistent bands, spin-polarised): 6.3 min on 4 vCPUs (Intel Xeon).", "Together these used 28 vCPU-minutes."]}}